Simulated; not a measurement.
{"formula": "NaTa3O8", "space_group": "Ibam", "property": "point defect", "of": {"defect": "Na on Ta's site", "site": ["Ta", "8j", 0.2395, 0.2628, 0]}, "method": {"name": "r²SCAN supercell at one k-point, searched from several starting structures in PBEsol, corrected for its size, and set against HSE06's band edges", "program": "VASP 6.6.1, with our DFT code for the band edges and the permittivity, our DFT code for the search for higher spins, and pydefect 0.10.1 for the correction"}, "notes": ["The remaining notes are on the crystal's structure and ground state.", "A real form can lie above another if it is made at high pressure or temperature. DFT can also misrank two forms, as r²SCAN puts rutile above anatase, and hcp Co above bcc.", "In a wide-gap oxide of Ti, V, Nb, Ta, Mo or W, the gap in r²SCAN is typically 0 to 15% below the measured edge of absorption, by our tests."], "caution": "Some of these results are doubtful; see the notes after them.", "values": {"host_band_gap_eV": 4.23, "stable_charges": null, "transition_levels": [{"charges": "+4/+3", "above_valence_band_eV": 0.61, "below_conduction_band_eV": 3.62}, {"charges": "+3/+2", "above_valence_band_eV": null, "below_conduction_band_eV": null}, {"charges": "+2/+1", "above_valence_band_eV": null, "below_conduction_band_eV": null}, {"charges": "+1/0", "above_valence_band_eV": 1.36, "below_conduction_band_eV": 2.88}, {"charges": "0/-1", "above_valence_band_eV": 1.77, "below_conduction_band_eV": 2.47}, {"charges": "-1/-2", "above_valence_band_eV": null, "below_conduction_band_eV": null}, {"charges": "-2/-4", "above_valence_band_eV": null, "below_conduction_band_eV": null}], "formation_energy_with_fermi_level_at_valence_band_top_eV": {"+4": 1.55, "+3": 2.16, "+2": null, "+1": 4.83, "0": 6.19, "-1": 7.96, "-2": null, "-3": 12.16, "-4": 13.66}, "formation_energy_with_fermi_level_in_mid_gap_eV": 5.19, "growth_for_these_energies": {"favours_the_defect": "most", "chemical_potentials_from_elements_at_0_K_eV": {"Na": -3.27, "Ta": -8.07}, "in_equilibrium_with": ["the phases into which the crystal would decompose, in its place", "O₂ gas at 1000 K and 1 bar", "solid Ta₂O₅ (structure by analogy)", "solid Na₂Ta₄O₁₁ from the Materials Project"]}, "opposite_growth": {"chemical_potentials_from_elements_at_0_K_eV": {"Na": -1.78, "Ta": -0.66}, "in_equilibrium_with": ["the phases into which the crystal would decompose, in its place", "solid Ta₂O₅ (structure by analogy)", "solid Na₂Ta₄O₁₁ from the Materials Project", "solid NaTa₄O₈ from the Materials Project"], "adds_to_formation_energy_eV": 5.93}, "unpaired_electrons": {"+4": 2, "+3": 1, "+2": 0, "+1": 1, "0": 2, "-1": 1, "-2": 0, "-4": 0}, "capture_of_a_carrier": {"charge_before": 0, "captures": "electron", "zero_phonon_line_eV": 2.46, "relaxation_energy_eV": 0.99, "mean_phonon_energy_meV": 74, "huang_rhys_factor": 13.4, "classical_barrier_to_nonradiative_capture_eV": 0.56, "emission_peak_if_radiative_eV": 1.48, "emission_width_at_300_K_eV": 0.67}}, "structure": {"cell": {"a": 7.244, "b": 10.411, "c": 7.024}, "sites": [["Na", "4a", 0, 0, 0.25], ["Ta", "4b", 0.5, 0, 0.25], ["Ta", "8j", 0.2395, 0.2628, 0], ["O", "8j", 0.0112, 0.8272, 0], ["O", "8j", 0.115, 0.4298, 0], ["O", "16k", 0.1947, 0.358, 0.2968]], "relaxed_in": "r²SCAN", "starting_structure": "a measured one from the Crystallography Open Database"}, "ground_state": {"method": "r²SCAN", "program": "our DFT code", "energy_above_hull_meV_per_atom": 8, "magnetic_order": "none"}, "notes_on_the_results": {"notes": ["Charges from +4 to −4 were calculated, in a supercell of 96 atoms whose images lie 10.1 Å apart. There, at one mean-value k-point, away from Γ, VASP relaxed 37 defect structures with PBEsol, and then, with r²SCAN, the best at each charge that the defect held. A relaxation stops, often at its first step in the second functional, once it is predicted to gain under 4 meV more in the first or 8 meV in the second, and that gain is counted. One that runs out of steps may have up to 50 meV left. The size correction (after Kumagai and Oba) uses a static permittivity of 22 to 74 by axis. Of two sites it is on the one that is lowest at a charge of −4, by 0.21 eV in PBEsol. Its other charges were started only there, and on another site its levels may differ.", "Aligned by the mean electrostatic potential, HSE06's valence-band top lies 0.71 eV below r²SCAN's, and its conduction-band bottom 0.33 eV above r²SCAN's, whose gap is 3.20 eV with the supercell's settings. These values leave out spin–orbit coupling, which hardly changes the ground state's gap. Unless it is said below, a deep level stays put while those edges move, so its depth changes by that edge's shift.", "At a charge of −4, it has 7 O at 2.09 to 2.54 Å, where Ta had 7 O at 1.93 to 2.33 Å. At a charge of −1, with one unpaired electron and 93% of the atoms' spin on two O, it has 7 O at 2.15 to 2.54 Å, where Ta had 7 O at 1.93 to 2.33 Å, and lies 0.3 Å off the site, and one O atom has moved 2.4 Å off its site, and two O have formed a bond of 1.33 Å. At a charge of 0, with two unpaired electrons and 77% of the atoms' spin on two O, it has 7 O at 2.13 to 2.53 Å, where Ta had 7 O at 1.93 to 2.33 Å, and lies 0.4 Å off the site, and one O atom has moved 2.4 Å off its site, and two O have formed a bond of 1.27 Å. At a charge of +1, with one unpaired electron and 94% of the atoms' spin on two O, it has 7 O at 2.18 to 2.54 Å, where Ta had 7 O at 1.93 to 2.33 Å, and lies 0.3 Å off the site, and one O atom has moved 2.5 Å off its site, and two O have formed a bond of 1.32 Å. At a charge of +3, with one unpaired electron and 86% of the atoms' spin on two O, it has 7 O at 2.15 to 2.61 Å, where Ta had 7 O at 1.93 to 2.33 Å, and lies 0.5 Å off the site, and 5 O atoms have moved 0.7 to 0.9 Å off their sites, and two O have formed a bond of 1.33 Å.", "At a charge of +2 it or the atoms near it can rearrange, but the best such structure that was found misses being stable by 0.37 eV where it comes nearest: it has 7 O at 2.15 to 2.38 Å, where Ta had 7 O at 1.93 to 2.33 Å, and lies 0.4 Å off the site, and one O atom has moved 2.4 Å off its site, and two O have formed a bond of 1.32 Å.", "These energies put the crystal 6 meV per atom above its competing phases of other formulas, which is within the functional's error, so it is taken as level with them, which narrows the chemical potentials' range or fixes them.", "Where a closed shell's last filled and first empty orbitals lay close in energy and were at least partly localised, our DFT code relaxed it in r²SCAN both without spin and as a triplet. For the charge of +4, where they lay 0.20 eV apart, the triplet was then relaxed in VASP too, and there it lies 0.50 eV lower than the closed shell, and so takes its place. No state with opposed spins and no net moment was sought.", "At a charge of 0 the defect can capture an electron from the conduction-band bottom, which frees 2.46 eV. The atoms then move, by 3.5 amu^½ Å in mass-weighted distance, and give 0.99 eV to phonons, so the emission peaks at 1.48 eV. Of that relaxation, 0.31 eV is the correction for the cell's size, mostly for the ions' polarisation beyond it. The motion and its forces are only those within the cell. By the forces that set off that motion, the phonons' mean energy is 74 meV, and so the Huang–Rhys factor is 13. That makes the band 0.63 eV wide at half its height in the cold, and 0.67 eV at 300 K. The two states' parabolas cross 0.56 eV up, which is the classical barrier to capture without light. Any error in HSE06's gap passes into these energies. Stiff modes rule the phonons' mean energy, so the Huang–Rhys factor is a lower bound. In our tests in GaN, this method's emission peaks were 0.15 to 0.9 eV too low.", "The closed shell at a charge of +2 came out unstable beside a stable open one, from whose structure it wasn't started. So a lower form or spin of it may have been missed, and its energy and levels aren't settled. The closed shell at a charge of −2 came out unstable beside a stable open one, from whose structure it wasn't started. So a lower form or spin of it may have been missed, and its energy and levels aren't settled.", "These numbers aren't settled, and are only for information. The charges that came out stable are +4, +3, +1, 0, −1 and −4. With the Fermi level at the valence-band top, the formation energy came out at 3.86 eV at a charge of +2 and 10.56 eV at −2. Counted from the valence-band top, the runs put the level (+3/+1) at 1.34 eV and the level (−1/−4) at 1.90 eV.", "O₂ is taken as no richer than at 1000 K and 1 bar, and all else is at 0 K. With the Fermi level less than 0.82 eV below the conduction-band bottom its energy is below zero, so it would form until it had pushed the Fermi level back.", "The level (+4/+3) lies inside r²SCAN's own valence band, and would leave the gap if it moved with that edge to HSE06's. By this method, the last hole at a charge of +4 is bound hardly more deeply, if at all, than one that traps itself in the perfect crystal, which gains 0.47 eV with its self-interaction avoided. So it may belong or pass to the host, and that charge may not be stable. Its structure at a charge of +4 and −2 isn't described here, and may differ by bonds that are broken or made. Each charge's spin was chosen at a k-point that splits degenerate levels, and in PBEsol unless another came close there or a triplet was run as above, so a higher one may be the true one. Only the nearest neighbours are listed, so longer bonds may be left out. In such a compound of Ta, HSE06's gap may be too wide as well as too narrow, and the levels' depths err with it. The edges' error also passes into the formation energies of charged states, and of those with a shallow or localised carrier.", "The remaining notes are on the crystal's structure and ground state.", "The crystal lies 8 meV per atom above another structure of this formula, one built by analogy with a form of LiTa₃O₈, in space group C2/c."], "on_the_method": {"known_error": "This sort of defect wasn't checked systematically, but donors' levels deeper than 0.1 eV were 0.4 eV from measured ones on average, and anion vacancies' 0.6 eV; formation energies were 0.5 eV off for Schottky and Frenkel pairs, nearly all in halides, and a like calculation of neutral oxygen vacancies was 0.8 eV off."}}, "run_times": {"this_property": ["Our DFT code, r²SCAN single point (24 atoms, 48 k-points): 17 s on 4 vCPUs (Intel Xeon Platinum 8488C).", "Our DFT code, HSE06 single point with band energies (24 atoms, 3×3×3 k-mesh, bands at 3 k-points): 69 s on 16 vCPUs (Intel Xeon).", "Our DFT code, r²SCAN single point with band energies (24 atoms, 4×4×4 k-mesh, bands at 4 k-points): 18 s on 4 vCPUs (Intel Xeon).", "Our DFT code, r²SCAN DFPT Γ-point phonons, permittivity and Born charges with their ground state (24 atoms, 48 k-points, further k-points of its own for the field's response): 2.7 min on 4 vCPUs (Intel Xeon 6975P-C).", "pydefect, finite-size charge corrections, 46 runs: 2 to 4 s each on 4 vCPUs (AMD EPYC), summing to 1.9 min.", "Our DFT code, r²SCAN relaxation of a supercell's atoms, to compare its spins, 2 runs (96 atoms, 1 k-point): 4.8 min (8 steps) and 53 min (spin-polarised, 14 steps) on 4 vCPUs (Intel Xeon).", "Its runs, timed or not, include those on the perfect crystal, and any on an element, but not those behind its hull of competing phases."]}}